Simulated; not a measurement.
{"reaction": "[Y(C₆H₆O₇)(H₂O)₅]⁺ ⇌ [Y(C₆H₅O₇)(H₂O)₅] + H⁺", "what": "Loss of a proton from Y(III) with 1 × citrate, at a net charge of +1", "ligand": {"name": "citrate", "as_a_neutral_molecule": "C₆H₈O₇", "SMILES_without_its_movable_protons,_and_with_its_donors_numbered": "[O-:1]C(CC([O-:4])=[O:5])(CC([O-:6])=[O:7])C([O-:2])=[O:3]"}, "about": "An equilibrium in water at 25 °C and infinite dilution, of the sort that decides what wet etches, cleans and polishes dissolve and keep in solution. A complex here has one central atom, and is given in its lowest form found, with whatever number of bound waters that has. Ions and ligands are crossed to fill series, so many of these species would really precipitate, polymerise or react further, or form too slowly to be seen, and none of that is considered.", "series": ["Loss of a proton from M(III) with 1 × citrate, at a net charge of +1", "Loss of a proton from Y(III) with 1 × L, at a net charge of +1", "Loss of a proton from Y(III) with n × citrate, at a net charge of +4 − 3n", "Loss of a proton from Y(III) with 1 × citrate, at a net charge of q"], "method": {"solvent": "There are two models of the water, both inside a continuum. The fuller one gives each solute 12 explicit outer waters, beyond any that are bound to its centre. The other has no outer waters. The continuum has no hydrogen bonds, and hydrates small or highly charged ions too weakly, so without outer waters a reaction that neutralises charge is often too favourable by many powers of ten.", "structures": "The learned potential OrbMol-v2, with a cheap continuum and corrections from DFT, searched the number of bound waters, the donors, the protons' places, the shape and the conformation. The lowest forms were then relaxed in B3LYP-D4 by PySCF, in C-PCM water with SMD's radii, with def2-SVP on H to F, def2-TZVP on heavier atoms (less the main groups' f functions), and diffuse functions on N, chalcogens and halogens. They were ranked by their free energy in ωB97M-V, the main method, less 8 kJ/mol for each bound water, which is our estimate of its gain from outer waters. The lowest was given outer waters, as were any close second and any likely form with one or two more bound waters, which may last only among outer ones. The lowest of those was then taken, by that method and the potential's vibrations, or by DFT's own where those were in doubt. It's used in every method. The model with no outer waters uses the form from which that cluster was begun, which needn't be its own lowest. Except under its clusters, a species is described below as it is with no outer waters.", "outer_waters": "The learned potential searched about 250 arrangements of the outer waters on that form, and B3LYP-D4 relaxed the whole of the likeliest cluster in which the solute keeps its protons and ligands. Its vibrations are from one-sided differences of DFT's forces, less the potential's estimate of their anharmonic error. A solute X has the chemical potential of X(H₂O)₁₂, less that of (H₂O)₁₂ at a twelfth of the liquid's concentration. One minimum so stands for the liquid's many arrangements. Bound waters may come off as it relaxes, which leaves more than 12 outer ones, and those further ones are subtracted at water's own chemical potential. The solute's conformation isn't searched again among the waters, so it may keep an inner hydrogen bond that they would really open. A free ligand, or an ion with only water's ligands, usually has the mean of two or three independent searches. Any CCSD(T) value with outer waters is ωB97M-V's, plus what CCSD(T) changes in the reaction without them, in which each proton is for this counted as H₃O⁺ less H₂O. There is none if a species has another form among the waters.", "free_energies": "All methods share the terms for nuclear motion: a rigid rotor with B3LYP-D4's unscaled harmonic vibrations, from differences of its forces, with Grimme's free-rotor entropy for modes under about 100 cm⁻¹. Small imaginary wavenumbers, which waters' nearly free turns often give, count as real. The terms include the spin's multiplicity and the symmetry number, which for a complex and its clusters is that of its donors on the nearest ideal polyhedron, halved if it's chiral and its ligand isn't. A linear complex has the whole molecule's, if that is larger. Other forms, conformers and orbital degeneracy aren't counted. Solutes are at 1 mol/L, and water is the pure liquid.", "energies": "Final energies are single points by PySCF, in the def2-TZVPD basis with density fitting, in SMD's continuum of water at 25 °C, with SMD18's radii for Br and I and at least 2 Å for each metal. Elements past Kr have def2's scalar-relativistic core potentials, and there is no other relativity, no spin–orbit coupling and no counterpoise correction. The second continuum is C-PCM, with 1.2 times the van der Waals radii (1.32 Å for H, and at least 2.4 Å for metals) and no surface tensions. The values in a vacuum are on the same structures. There most ions with two or more negative charges don't bind their last electrons, which only the basis holds in.", "water": "With outer waters, a water molecule's chemical potential is the step from (H₂O)₁₂ to (H₂O)₁₃, by the means of about 16 searches of each. Without them, it's that of one molecule in the continuum, at 55.34 mol/L.", "protons": "With outer waters, the proton's chemical potential is calculated, as the step from (H₂O)₁₂ to H⁺(H₂O)₁₂. Without them it isn't calculated: its hydration free energy is −1112.5 kJ/mol, which Tissandier and colleagues derived from measurements (as given by Kelly, Cramer and Truhlar, J. Phys. Chem. B 111, 408).", "properties": "Charges, spins and Wiberg's bond orders are of ωB97M-V's orbitals in SMD, in intrinsic atomic orbitals that are built on the free atoms' Hartree–Fock orbitals. The frontier levels are that calculation's too, where the lowest empty one is often a diffuse state, and the dipole is about the centre of mass.", "tests": "Of 464 species that were searched again with twice the starts, 13 came out over 14 kJ/mol lower with outer waters, which is 2.5 powers of ten in a constant, and 13 as much higher. The largest fall was 25 kJ/mol. Of 925 searches of outer waters on ions that had several, 1 ended over 25 kJ/mol above their middle one, or the lower of two. Such a stray is left out, but wouldn't be noticed in a complex with a ligand, which nearly always has only one. In 189 reactions with no outer waters, ωB97M-V/def2-QZVPPD was 2.9 kJ/mol from the main method on average (4.2% of their free energies' mean size). In 189 reactions with no outer waters, ωB97M-V by Psi4 was 0.9 kJ/mol from the main method on average (1.3% of their free energies' mean size).", "runs": "The runs below include those on rival forms, whose warnings needn't apply to the forms that are used."}, "results": [{"model": "with 12 outer waters", "equation": "[Y(C₆H₆O₇)(H₂O)₅]⁺ ⇌ [Y(C₆H₅O₇)(H₂O)₅] + H⁺", "known_error": "Against 183 pKa values of complexes and oxoacids that were measured, or follow from measured constants, ωB97M-V's values with 12 outer waters were 1.6 powers of ten off on average (26% of their mean size), with a mean error of −0.3. The other methods' average misses were: PBE0-D3(BJ) 2.2, r²SCAN-D4 2.6, CCSD(T) 2.1 (on 81). Between like-charged cases that differ only in the ion or the ligand, the 1548 changes were off by 55% of their measured mean size, and 90% of the 1221 of a power of ten or more had the right sign. Within one oxidation state, the 563 changes were off by 80% of their measured mean size, and 85% of the 362 of a power of ten or more had the right sign. The check of ωB97M-V, whose marks were 2 powers of ten, 50% and 85%, was missed. For the 50 with this case's charges, the mean error was −0.1, with a standard deviation of 2.5. For the 13 with this ligand, the mean error was −0.9, with a standard deviation of 1.4. Too few have this ion to give an error for those.", "scatter": "Independent searches of one solute's outer waters scatter by about 6 kJ/mol, which here is a standard deviation of about 1.4 in the value.", "pKa": {"ωB97M-V": 5.6, "PBE0-D3(BJ)": 3.7, "r²SCAN-D4": 3.8}, "agreement": "The 3 methods agree in sign, and span 1.9, or 34% of ωB97M-V's value. They share the structures and the model of the water, whose errors aren't in that spread."}, {"model": "with no outer waters", "equation": "[Y(C₆H₆O₇)(H₂O)₅]⁺ ⇌ [Y(C₆H₅O₇)(H₂O)₅] + H⁺", "known_error": "Against 184 pKa values of complexes and oxoacids that were measured, or follow from measured constants, ωB97M-V's values with no outer waters were 3.7 powers of ten off on average (61% of their mean size), with a mean error of −1.6. The other methods' average misses were: PBE0-D3(BJ) 3.7, r²SCAN-D4 3.6, LC-ωPBE-D3(BJ) 3.8, CCSD(T) 4.3 (on 98). Between like-charged cases that differ only in the ion or the ligand, the 1583 changes were off by 91% of their measured mean size, and 87% of the 1256 of a power of ten or more had the right sign. Within one oxidation state, the 564 changes were off by 118% of their measured mean size, and 85% of the 363 of a power of ten or more had the right sign. The check of ωB97M-V, whose marks were 2 powers of ten, 50% and 85%, was missed. For the 50 with this case's charges, the mean error was −2.6, with a standard deviation of 3.1. For the 13 with this ligand, the mean error was −1.4, with a standard deviation of 2.1. Too few have this ion to give an error for those.", "pKa": {"ωB97M-V": 1.6, "PBE0-D3(BJ)": 3.3, "r²SCAN-D4": 2.2, "LC-ωPBE-D3(BJ)": 3.9}, "agreement": "The 4 methods agree in sign, and span 2.3, or 144% of ωB97M-V's value. They share the structures and the model of the water, whose errors aren't in that spread.", "in_another_continuum": {"ωB97M-V in C-PCM": 1.2}}], "free_energy's_parts_kJ_per_mol": {"ωB97M-V energy in a vacuum": 1089.1, "ωB97M-V SMD solvation": 83.8, "the protons' cited hydration": -1112.5, "B3LYP-D4 nuclear motion, with spin and symmetry": -51.0, "total with no outer waters": 9.4, "ωB97M-V change to the model with outer waters": 22.8, "total with 12 outer waters": 32.2}, "species": [{"species": "[Y(C₆H₆O₇)(H₂O)₅]⁺", "spin": "singlet", "coordination_number": 8, "shape": "square antiprismatic", "bonds_to_the_centre": [{"donor": "carboxyl O (like atom 2) of C₆H₆O₇", "B3LYP-D4_lengths_Å": [2.299], "ωB97M-V_bond_orders": [0.4]}, {"donor": "carboxyl O (like atom 4) of C₆H₆O₇", "B3LYP-D4_lengths_Å": [2.3], "ωB97M-V_bond_orders": [0.42]}, {"donor": "alcohol OH of C₆H₆O₇", "B3LYP-D4_lengths_Å": [2.384], "ωB97M-V_bond_orders": [0.28]}, {"donor": "H₂O", "B3LYP-D4_lengths_Å": [2.398, 2.399, 2.427, 2.428, 2.439], "ωB97M-V_bond_orders": [0.31, 0.32, 0.3, 0.3, 0.29]}], "ωB97M-V_charges_e": {"Y": 1.43, "C₆H₆O₇": -1.26, "H₂O, on average": 0.17}, "the_ligands'_movable_protons_are_on": {"alcohol O, bound to the centre": 1, "carboxyl O (like atom 4)": 1}, "most_positive_proton": {"on": "O", "ωB97M-V_charge_e": 0.435, "B3LYP-D4_bond_length_Å": 0.971}, "ωB97M-V_levels_eV": {"highest filled": -10.059, "lowest empty": 0.427}, "ωB97M-V_dipole_D": 28.39, "ωB97M-V_SMD_solvation_energy_kJ_per_mol": -552.9, "B3LYP-D4_zero_point_energy_kJ_per_mol": 656.7, "symmetry_number": 0.5, "searched": {"relaxations by the learned potential": 308, "constitutions ranked by DFT": 32, "forms that DFT began to relax": 9}, "other_forms": [{"form": "[Y(C₆H₆O₇)(H₂O)₆]⁺", "spin": "singlet", "shape": "square antiprismatic", "donors": {"carboxyl O (like atom 4) of C₆H₆O₇": 1, "carboxyl O (like atom 2) of C₆H₆O₇": 1, "H₂O": 6}, "the_ligands'_movable_protons_are_on": {"alcohol O": 1, "carboxyl O (like atom 4)": 1}, "free_energy_above_it_with_no_outer_waters_kJ_per_mol": {"ωB97M-V": 11.7, "PBE0-D3(BJ)": 9.0, "r²SCAN-D4": 4.6, "LC-ωPBE-D3(BJ)": 15.7}}, {"form": "[Y(C₆H₆O₇)(H₂O)₄]⁺", "spin": "singlet", "shape": "capped trigonal prismatic", "donors": {"alcohol OH of C₆H₆O₇": 1, "carboxyl O (like atom 4) of C₆H₆O₇": 1, "carboxyl O (like atom 2) of C₆H₆O₇": 1, "H₂O": 4}, "the_ligands'_movable_protons_are_on": {"alcohol O, bound to the centre": 1, "carboxyl O (like atom 4)": 1}, "free_energy_above_it_with_no_outer_waters_kJ_per_mol": {"ωB97M-V": 15.1, "PBE0-D3(BJ)": 6.4, "r²SCAN-D4": 14.8, "LC-ωPBE-D3(BJ)": 7.0}}], "B3LYP-D4_harmonic_wavenumbers_cm⁻¹": "31 39 50 62 71 78 86 88 101 102 112 117 122 132 135 147 161 174 186 188 193 201 210 216 238 248 257 262 266 277 285 287 295 300 303 309 322 365 387 418 447 452 459 467 471 476 487 538 547 594 616 674 688 696 722 828 849 892 900 941 950 1065 1094 1152 1177 1209 1233 1296 1326 1340 1374 1379 1413 1416 1445 1559 1562 1565 1567 1585 1597 1648 1734 3048 3068 3124 3128 3565 3689 3746 3753 3756 3756 3759 3812 3833 3835 3835 3836", "B3LYP-D4_atoms_Å": "Y 0.000 0.000 0.000; O -0.226 0.255 2.359; C -0.446 -0.969 3.082; C -1.937 -1.340 3.030; C -2.592 -1.441 1.644; O -2.006 -0.937 0.623; O -3.708 -1.992 1.586; C 0.021 -0.774 4.522; C 1.484 -0.425 4.646; O 1.852 -0.261 5.916; O 2.271 -0.301 3.721; C 0.379 -2.078 2.372; O 0.699 -1.860 1.157; O 0.628 -3.115 3.003; H -2.502 -0.572 3.585; H -2.099 -2.289 3.559; H -0.169 -1.676 5.121; H -0.561 0.037 4.992; O -1.618 0.599 -1.707; O 0.179 -1.777 -1.602; O 1.303 0.988 -1.795; O -0.454 2.318 0.415; O 2.117 0.680 1.002; H -0.834 0.945 2.673; H 2.801 -0.031 5.959; H -2.542 0.473 -1.441; H -1.576 1.478 -2.118; H 0.265 -1.601 -2.552; H 0.781 -2.512 -1.407; H 1.775 0.386 -2.393; H 1.946 1.674 -1.555; H -0.638 2.895 -0.344; H 0.147 2.817 0.991; H 2.180 0.330 1.916; H 2.936 0.414 0.556", "forms_compared_with_outer_waters": {"about": "Each is from its own search, and as DFT left it. Their free energies are by ωB97M-V and the learned potential's vibrations, and are unsure by about 10 kJ/mol. ", "forms": [{"form": "[Y(C₆H₆O₇)(H₂O)₅]⁺", "spin": "singlet", "shape": "square antiprismatic", "donors": {"alcohol OH of C₆H₆O₇": 1, "carboxyl O (like atom 4) of C₆H₆O₇": 1, "carboxyl O (like atom 2) of C₆H₆O₇": 1, "H₂O": 5}, "the_ligands'_movable_protons_are_on": {"alcohol O, bound to the centre": 1, "carboxyl O (like atom 4)": 1}, "free_energy_kJ_per_mol": 0}, {"form": "[Y(C₆H₆O₇)(H₂O)₆]⁺", "spin": "singlet", "shape": "square antiprismatic", "donors": {"carboxyl O (like atom 4) of C₆H₆O₇": 1, "carboxyl O (like atom 2) of C₆H₆O₇": 1, "H₂O": 6}, "the_ligands'_movable_protons_are_on": {"alcohol O": 1, "carboxyl O (like atom 4)": 1}, "free_energy_kJ_per_mol": 21}, {"form": "[Y(C₆H₆O₇)(H₂O)₇]⁺", "spin": "singlet", "shape": "capped square antiprismatic", "donors": {"carboxyl O (like atom 4) of C₆H₆O₇": 1, "carboxyl O (like atom 2) of C₆H₆O₇": 1, "H₂O": 7}, "the_ligands'_movable_protons_are_on": {"alcohol O": 1, "carboxyl O (like atom 4)": 1}, "free_energy_kJ_per_mol": 44}]}, "its_clusters_with_outer_waters": [{"hydrogen_bonds_given_to_the_outer_waters": 11, "hydrogen_bonds_taken_from_them": 6, "ωB97M-V_charge_on_them_e": 0.47, "B3LYP-D4_bonds_to_the_centre_Å": {"carboxyl O (like atom 4) of C₆H₆O₇": [2.307], "carboxyl O (like atom 2) of C₆H₆O₇": [2.338], "alcohol OH of C₆H₆O₇": [2.372], "H₂O": [2.375, 2.409, 2.436, 2.448, 2.46]}, "ωB97M-V_chemical_potential_less_that_with_no_outer_waters_kJ_per_mol": -43.2}], "the_first_cluster's_B3LYP-D4_atoms_Å": "Y 0.000 0.000 0.000; O -0.685 0.165 2.265; C -0.900 -1.074 2.945; C -2.333 -1.571 2.646; C -2.793 -1.376 1.198; O -1.925 -1.240 0.276; O -4.026 -1.357 0.973; C -0.704 -0.847 4.445; C 0.628 -0.229 4.808; O 0.675 0.167 6.059; O 1.572 -0.108 4.027; C 0.136 -2.097 2.409; O 0.715 -1.797 1.313; O 0.318 -3.145 3.048; H -3.046 -1.044 3.295; H -2.420 -2.642 2.887; H -0.801 -1.794 4.997; H -1.495 -0.184 4.825; O -1.400 0.694 -1.869; O 0.448 -1.801 -1.535; O 1.620 0.893 -1.604; O -0.546 2.273 0.417; O 1.961 0.753 1.280; H -1.391 0.826 2.523; H 1.560 0.604 6.318; H -2.364 0.581 -1.697; H -1.261 1.649 -2.105; H 0.545 -1.508 -2.465; H 1.278 -2.277 -1.288; H 1.361 0.646 -2.517; H 1.713 1.881 -1.595; H -1.509 2.464 0.314; H -0.303 2.617 1.309; H 1.840 0.406 2.187; H 2.761 0.316 0.904; O 3.606 1.807 4.238; H 2.907 1.133 4.092; H 3.267 2.610 3.813; O 2.649 -2.890 -0.284; H 3.214 -2.091 -0.359; H 2.042 -2.666 0.459; O -0.834 3.276 -2.511; H 0.049 3.453 -2.120; H -0.716 3.403 -3.465; O -4.065 0.441 -1.110; H -4.865 0.432 -1.655; H -4.161 -0.291 -0.448; O -2.568 1.916 2.945; H -2.047 2.678 3.244; H -2.926 2.193 2.069; O 2.876 1.337 6.824; H 3.251 1.686 5.978; H 2.663 2.118 7.359; O 3.793 -0.331 -0.426; H 4.677 0.019 -0.615; H 3.175 0.122 -1.045; O 0.269 3.259 2.885; H 0.456 2.459 3.401; H 1.134 3.500 2.486; O 2.492 3.437 1.233; H 3.414 3.636 1.455; H 2.414 2.451 1.265; O 0.351 -0.230 -3.802; H -0.497 0.071 -3.410; H 0.236 -0.228 -4.764; O 1.758 3.593 -1.417; H 2.434 4.048 -1.942; H 2.048 3.670 -0.474; O -3.267 2.591 0.364; H -3.723 3.410 0.124; H -3.658 1.876 -0.197"}, {"species": "[Y(C₆H₅O₇)(H₂O)₅]", "spin": "singlet", "coordination_number": 8, "shape": "dodecahedral", "bonds_to_the_centre": [{"donor": "carboxyl O (like atom 4) of C₆H₅O₇", "B3LYP-D4_lengths_Å": [2.294], "ωB97M-V_bond_orders": [0.43]}, {"donor": "carboxyl O (like atom 2) of C₆H₅O₇", "B3LYP-D4_lengths_Å": [2.299], "ωB97M-V_bond_orders": [0.4]}, {"donor": "alcohol OH of C₆H₅O₇", "B3LYP-D4_lengths_Å": [2.382], "ωB97M-V_bond_orders": [0.3]}, {"donor": "H₂O", "B3LYP-D4_lengths_Å": [2.402, 2.404, 2.434, 2.435, 2.458], "ωB97M-V_bond_orders": [0.31, 0.31, 0.3, 0.29, 0.28]}], "ωB97M-V_charges_e": {"Y": 1.42, "C₆H₅O₇": -2.23, "H₂O, on average": 0.16}, "the_ligands'_movable_protons_are_on": {"alcohol O, bound to the centre": 1}, "most_positive_proton": {"on": "O", "ωB97M-V_charge_e": 0.434, "B3LYP-D4_bond_length_Å": 0.97}, "ωB97M-V_levels_eV": {"highest filled": -9.682, "lowest empty": 0.474}, "ωB97M-V_dipole_D": 36.19, "ωB97M-V_SMD_solvation_energy_kJ_per_mol": -469.1, "B3LYP-D4_zero_point_energy_kJ_per_mol": 624.6, "symmetry_number": 0.5, "searched": {"relaxations by the learned potential": 308, "constitutions ranked by DFT": 32, "forms that DFT began to relax": 9}, "other_forms": [{"form": "[Y(C₆H₅O₇)(H₂O)₆]", "spin": "singlet", "shape": "capped square antiprismatic", "donors": {"alcohol OH of C₆H₅O₇": 1, "carboxyl O (like atom 4) of C₆H₅O₇": 1, "carboxyl O (like atom 2) of C₆H₅O₇": 1, "H₂O": 6}, "the_ligands'_movable_protons_are_on": {"alcohol O, bound to the centre": 1}, "free_energy_above_it_with_no_outer_waters_kJ_per_mol": {"ωB97M-V": 15.0, "PBE0-D3(BJ)": 20.3, "r²SCAN-D4": 13.3, "LC-ωPBE-D3(BJ)": 22.1}}, {"form": "[Y(C₆H₅O₇)(H₂O)₄]", "spin": "singlet", "shape": "capped trigonal prismatic", "donors": {"alcohol OH of C₆H₅O₇": 1, "carboxyl O (like atom 4) of C₆H₅O₇": 1, "carboxyl O (like atom 2) of C₆H₅O₇": 1, "H₂O": 4}, "the_ligands'_movable_protons_are_on": {"alcohol O, bound to the centre": 1}, "free_energy_above_it_with_no_outer_waters_kJ_per_mol": {"ωB97M-V": 14.7, "PBE0-D3(BJ)": 8.3, "r²SCAN-D4": 14.9, "LC-ωPBE-D3(BJ)": 8.0}}], "B3LYP-D4_harmonic_wavenumbers_cm⁻¹": "34i 22 39 49 56 63 69 82 94 95 98 114 118 132 141 146 157 162 168 176 193 207 224 232 239 244 249 253 264 275 278 291 298 313 322 329 344 392 414 438 450 459 467 472 516 538 551 576 617 663 684 718 752 832 850 896 914 950 954 998 1072 1102 1169 1193 1272 1306 1318 1376 1385 1400 1414 1420 1497 1554 1560 1564 1583 1596 1597 1619 1636 2978 3055 3058 3124 3155 3576 3749 3756 3757 3758 3806 3829 3834 3838 3838", "B3LYP-D4_atoms_Å": "Y 0.000 0.000 0.000; O 0.800 1.336 1.803; C 1.203 2.655 1.399; C 1.017 3.602 2.597; C -0.411 3.586 3.166; O -0.905 4.645 3.603; O -1.008 2.450 3.186; C 2.667 2.578 0.957; C 3.000 1.574 -0.153; O 2.120 0.715 -0.511; O 4.142 1.627 -0.651; C 0.322 3.132 0.205; O -0.377 2.236 -0.379; O 0.362 4.328 -0.126; H 1.300 4.624 2.322; H 1.692 3.271 3.404; H 3.278 2.298 1.831; H 3.014 3.571 0.636; O -1.996 0.485 1.306; O 0.854 -1.449 1.715; O -1.499 -1.948 -0.037; O -1.119 0.229 -2.115; O 1.074 -1.714 -1.354; H 0.053 1.508 2.458; H -2.405 -0.228 1.822; H -1.890 1.236 1.927; H 1.063 -1.061 2.580; H 0.415 -2.295 1.895; H -2.437 -1.773 -0.216; H -1.266 -2.701 -0.603; H -1.594 1.060 -2.274; H -1.685 -0.479 -2.459; H 0.587 -2.114 -2.092; H 1.898 -1.370 -1.736", "forms_compared_with_outer_waters": {"about": "Each is from its own search, and as DFT left it. Their free energies are by ωB97M-V and the learned potential's vibrations, and are unsure by about 10 kJ/mol. ", "forms": [{"form": "[Y(C₆H₅O₇)(H₂O)₅]", "spin": "singlet", "shape": "dodecahedral", "donors": {"alcohol OH of C₆H₅O₇": 1, "carboxyl O (like atom 4) of C₆H₅O₇": 1, "carboxyl O (like atom 2) of C₆H₅O₇": 1, "H₂O": 5}, "the_ligands'_movable_protons_are_on": {"alcohol O, bound to the centre": 1}, "free_energy_kJ_per_mol": 0}, {"form": "[Y(C₆H₅O₇)(H₂O)₆]", "spin": "singlet", "shape": "capped square antiprismatic", "donors": {"alcohol OH of C₆H₅O₇": 1, "carboxyl O (like atom 4) of C₆H₅O₇": 1, "carboxyl O (like atom 2) of C₆H₅O₇": 1, "H₂O": 6}, "the_ligands'_movable_protons_are_on": {"alcohol O, bound to the centre": 1}, "free_energy_kJ_per_mol": 9}]}, "its_clusters_with_outer_waters": [{"hydrogen_bonds_given_to_the_outer_waters": 9, "hydrogen_bonds_taken_from_them": 7, "ωB97M-V_charge_on_them_e": 0.2, "B3LYP-D4_bonds_to_the_centre_Å": {"carboxyl O (like atom 4) of C₆H₅O₇": [2.294], "carboxyl O (like atom 2) of C₆H₅O₇": [2.329], "alcohol OH of C₆H₅O₇": [2.532], "H₂O": [2.379, 2.38, 2.416, 2.423, 2.452]}, "ωB97M-V_chemical_potential_less_that_with_no_outer_waters_kJ_per_mol": -27.5}], "the_first_cluster's_B3LYP-D4_atoms_Å": "Y 0.000 0.000 0.000; O 1.041 1.492 1.761; C 1.093 2.860 1.317; C 0.949 3.778 2.548; C -0.353 3.498 3.307; O -1.124 4.442 3.586; O -0.576 2.271 3.602; C 2.433 3.051 0.600; C 2.701 1.972 -0.448; O 1.712 1.273 -0.844; O 3.860 1.815 -0.893; C -0.097 3.139 0.352; O -0.878 2.154 0.104; O -0.243 4.286 -0.092; H 0.993 4.829 2.240; H 1.794 3.575 3.225; H 3.253 3.047 1.332; H 2.455 4.030 0.096; O -1.407 -0.185 2.000; O 1.635 -1.345 1.165; O -0.797 -2.286 0.107; O -1.958 -0.006 -1.354; O 0.743 -0.878 -2.083; H 0.467 1.511 2.579; H -2.375 -0.337 1.843; H -1.370 0.629 2.534; H 2.359 -0.830 1.605; H 1.163 -1.795 1.913; H -1.741 -2.435 -0.113; H -0.279 -3.018 -0.301; H -2.528 0.778 -1.547; H -2.576 -0.758 -1.214; H 0.376 -1.661 -2.561; H 1.707 -0.826 -2.268; O -4.051 -0.250 1.474; H -3.983 0.717 1.238; H -4.662 -0.306 2.223; O 3.095 -2.888 -0.609; H 3.332 -2.196 -1.263; H 2.618 -2.381 0.088; O 0.116 -2.147 3.277; H -0.298 -3.021 3.221; H -0.560 -1.520 2.934; O -3.762 3.635 3.249; H -3.718 2.835 3.818; H -2.864 4.024 3.379; O -3.492 -2.084 -0.454; H -4.220 -2.570 -0.867; H -3.884 -1.514 0.250; O -3.546 2.324 0.854; H -3.649 2.862 1.681; H -2.579 2.296 0.672; O 3.536 -0.646 -2.282; H 3.712 0.226 -1.848; H 4.061 -0.650 -3.096; O -2.904 1.444 4.788; H -3.064 0.581 4.378; H -2.038 1.744 4.411; O -0.263 -3.092 -3.335; H 0.038 -3.664 -2.590; H -1.231 -3.092 -3.278; O 3.421 0.264 2.438; H 2.656 0.879 2.388; H 3.499 0.029 3.376; O 0.780 -4.212 -1.084; H 0.841 -5.131 -0.785; H 1.687 -3.818 -0.979; O -3.667 2.075 -1.881; H -3.867 2.306 -0.947; H -4.498 1.730 -2.242"}], "run_times": ["a search by a learned potential (OrbMol-v2, with a cheap continuum), with single points and forces by B3LYP-D4 in C-PCM water in PySCF, 2 runs (43 to 44 atoms): 2,053 to 2,217 s each on 16 vCPUs (AMD EPYC).", "relaxation of the likeliest forms by B3LYP-D4 in C-PCM water, in PySCF, 2 runs (41 to 43 atoms): 2,646 to 3,673 s each on 16 vCPUs (AMD EPYC, Intel Xeon).", "a search by a learned potential (OrbMol-v2, with a cheap continuum), with single points by B3LYP-D4 in C-PCM water in PySCF (3 atoms): 18 s on 8 vCPUs (AMD EPYC).", "relaxation of the likeliest forms by B3LYP-D4 in C-PCM water, in PySCF (3 atoms): 17 s on 4 vCPUs (AMD EPYC).", "vibrations by B3LYP-D4 in C-PCM water, in PySCF (3 atoms): 5 s on 4 vCPUs (AMD EPYC).", "def2-TZVPD single points in PySCF, in four functionals in SMD water, and in ωB97M-V also in C-PCM and a vacuum (3 atoms): 11 s on 4 vCPUs (AMD EPYC).", "def2-TZVPD single points in PySCF, in four functionals in SMD water, and in ωB97M-V also in C-PCM and a vacuum, 6 runs (34 to 41 atoms): 799 to 1,407 s each on 16 vCPUs (AMD EPYC).", "def2-TZVPD single points in PySCF, in four functionals in SMD water, and in ωB97M-V also in C-PCM and a vacuum, 2 runs (31 to 32 atoms): 1,255 to 2,011 s each on 8 vCPUs (AMD EPYC, Intel Xeon).", "vibrations by B3LYP-D4 in C-PCM water, in PySCF, 7 runs (31 to 38 atoms): 1,366 to 3,102 s each on 32 vCPUs (AMD EPYC, Intel Xeon).", "a search for forms with more bound waters by a learned potential (OrbMol-v2, with a cheap continuum), with single points by B3LYP-D4 in C-PCM water in PySCF (41 atoms): 256 s on 16 vCPUs (AMD EPYC).", "a search of outer waters by a learned potential (OrbMol-v2, with a cheap continuum), 5 runs (70 to 77 atoms): 996 to 4,062 s each on 32 vCPUs (AMD EPYC, Intel Xeon).", "relaxation with outer waters by B3LYP-D4 in C-PCM water, in PySCF, 5 runs (70 to 77 atoms): 1,226 to 4,026 s each on 32 vCPUs (AMD EPYC, Intel Xeon).", "def2-TZVPD single points in PySCF, in three functionals in SMD water, 5 runs (70 to 77 atoms): 1,294 to 1,521 s each on 60 vCPUs (AMD EPYC, Intel Xeon).", "vibrations with outer waters by B3LYP-D4 in C-PCM water, in PySCF, 10 runs (70 to 71 atoms): 3,148 to 8,735 s each on 32 vCPUs (AMD EPYC, Intel Xeon)."]}